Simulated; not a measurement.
{"formula": "NaCaScBr6", "space_group": "P-31c", "property": "orbital make-up of the electronic states", "method": {"name": "r²SCAN+rVV10, with Löwdin's projections of the states", "program": "our DFT code", "known_error": "In our tests on 61 crystals, our DFT code and VASP agreed within 0.05 eV on a centre and 1 point on a share nine times in ten, but another choice of orbitals often changes a share by 10 to 60% of itself, and typically moves a centre by 0.1 eV, or by 0.3 for an early metal's d and 0.7 for a metal's p."}, "notes": ["Our DFT code projects the states on free atoms' orbitals, made orthogonal by Löwdin's method, and our own script averages over energy, so counts and shares are approximate.", "A shell's centre is the mean energy of the middle 80% of its filled states, over all its element's atoms, and its marks are the means around their 10% and 90% points. Its count includes its share of the bonds, so a formally empty shell has one too.", "Energies are from the valence-band top, and states are counted down to −17 eV. A shell may have gaps between its marks, so its centre is a mean and needn't be a level. Weight in a distant band can pull a mark far out, and the centre too.", "The shares of the highest filled and the lowest empty state are means over any states that are degenerate with them. Those within 0.3 eV can differ, since a flatter band nearby can outweigh that state.", "The rest of the states lies in shells that aren't named, such as most elements' outer s, or in no orbital, as between the atoms. Most metals' empty p shells aren't projected on, so their neighbours' counts and shares take in part of that weight.", "The empty d shell of Ca is projected on for the shares, and not for the counts.", "The d shells of Ca and Sc are wide enough to take in part of the neighbours' states, so their weight in the filled states can be too high.", "These states are calculated without spin–orbit coupling, which would split Br 4p.", "The remaining notes are on the crystal's structure and ground state.", "The gap of a halide in r²SCAN+rVV10 is typically 25 to 35% too narrow, by our tests."], "structure": {"cell": {"a": 7.04, "c": 12.665}, "sites": [["Na", "2b", 0, 0, 0], ["Ca", "2c", "1/3", "2/3", 0.25], ["Sc", "2d", "2/3", "1/3", 0.25], ["Br", "12i", 0.0238, 0.3628, 0.6281]], "relaxed_in": "r²SCAN+rVV10", "starting_structure": "a calculated one from the Alexandria database"}, "values": {"filled_shells": {"Sc 3d": {"electrons_per_atom": 1.5, "centre_eV": null, "lower_mark_eV": null, "upper_mark_eV": -1.2}, "Br 4p": {"electrons_per_atom": 5.6, "centre_eV": -1.42, "lower_mark_eV": -2.6, "upper_mark_eV": -0.4}}, "shares_within_0.3_eV_of_the_valence_band_top_percent": {"Br 4p": 98, "Ca 3d": 1, "Sc 3d": 1}, "shares_within_0.3_eV_of_the_conduction_band_bottom_percent": {"Sc 3d": 87, "Br 4p": 9, "Ca 3d": 1, "the rest": 3}, "shares_of_the_highest_filled_state_percent": {"Br 4p": 100}, "shares_of_the_lowest_empty_state_percent": {"Sc 3d": 87, "Br 4p": 7, "Ca 3d": 2, "the rest": 4}}, "ground_state": {"method": "r²SCAN+rVV10", "program": "our DFT code", "energy_above_hull_meV_per_atom": 8, "magnetic_order": "none"}, "notes_on_the_results": {"notes": ["Part of Sc 3d lies far down, among the s bands, which pull its lower mark down to −8.6 eV, and can pull its centre too, which comes out at −2.07 eV, so neither is given as a value."]}, "run_times": {"this_property": ["Our DFT code, r²SCAN+rVV10 single point with density of states, 2 runs (18 atoms, 48 k-points, 405-point k-mesh for the density of states): 15 to 19 s each on 16 vCPUs (AMD EPYC).", "Of these, the runs added for the analysis of the shells (methods run: r²SCAN+rVV10) used 5.1 vCPU-minutes.", "Of these, the runs added for the analysis of the band edges (methods run: r²SCAN+rVV10) used 4.0 vCPU-minutes.", "A calculation may also rest on runs that weren't added for it."]}}